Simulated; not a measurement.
{"formula": "KCdCrF6", "space_group": "P-31c", "property": "effective masses", "method": {"name": "r²SCAN+U without spin–orbit coupling or phonons, as the bare bands' conductivity masses, averaged over each edge's carriers at 300 K", "program": "The DFT code and BoltzTraP2 26.3.1"}, "notes": ["A carrier's mass is the harmonic mean over directions.", "The distance to the next band is the least at one k-point, among the states within 0.1 eV of the edge.", "A density-of-states mass is that of one band with both spins which would hold as many carriers.", "The moments are held in their order, which a real crystal may have lost at 300 K. Another order, even of nearly the same energy, can halve or double a heavy mass.", "Values are capped at 50 mₑ. A heavier mass is only rough, and the interpolation's noise can make it far too light.", "These masses can depend strongly on the U, and with the same U two codes differed by a quarter in one of our tests. Real carriers in such a crystal may hop as small polarons, which are left out.", "Coordinates of k are in the reciprocal axes of the conventional cell.", "The remaining notes are on the crystal's structure and ground state.", "In our tests on five chlorides and bromides, the gap in r²SCAN with a U was up to 1.5 eV too narrow. We have tested no fluoride, whose gap may be several eV too narrow.", "r²SCAN+U can choose the wrong magnetic order, or give one to a crystal that really has none."], "caution": "Some of these results are doubtful; see the notes after them.", "values": {"electron_mass_mₑ": 1.7, "electron_masses_by_direction_mₑ": {"in the ab plane": 1.6, "along c": 2.1}, "electron_density_of_states_mass_mₑ": 1.2, "effective_density_of_conduction_states_at_300_K_per_cm3": 3.4e+19, "conduction_bottom_at": "Γ", "distance_to_the_next_conduction_band_of_its_spin_eV": 0.15, "distance_to_the_conduction_bottom_of_the_other_spin_eV": 0.01, "hole_mass_mₑ": "over 50", "hole_masses_by_direction_mₑ": {"in the ab plane": 40, "along c": "over 50"}, "hole_density_of_states_mass_mₑ": 30, "effective_density_of_valence_states_at_300_K_per_cm3": 4.2e+21, "valence_top_at": "near k = (0.46, 0.04, 0.25)", "distance_to_the_next_valence_band_of_its_spin_eV": 0.0, "distance_to_the_valence_top_of_the_other_spin_eV": 1.87}, "structure": {"cell": {"a": 5.608, "c": 10.87}, "sites": [["K", "2b", 0, 0, 0], ["Cd", "2c", "1/3", "2/3", 0.25], ["Cr", "2d", "2/3", "1/3", 0.25], ["F", "12i", 0.0422, 0.3916, 0.651]], "relaxed_in": "r²SCAN+U (U = 1 eV on Cr)", "starting_structure": "a calculated one from the Alexandria database"}, "ground_state": {"method": "r²SCAN+U", "program": "dft", "energy_above_hull_meV_per_atom": 24, "magnetic_order": "ferromagnetic", "kind_of_order_is_decided_in_this_method": false}, "notes_on_the_results": {"notes": ["Holes, whose edge lies at a point near k = (0.46, 0.04, 0.25): 39.8 mₑ in the ab plane and 160 along c, with a harmonic mean of 53. Their density-of-states mass, that of one band with both spins which would hold as many carriers as all their valleys do, is 30.3 mₑ. At the edge's own wavevector, the next band of its spin lies 0.02 eV lower. Among the states within 0.1 eV of the edge, that vertical distance falls to zero. The other spin's edge lies about 1.87 eV lower.", "A check of the slopes at some points suggests that the interpolation makes the holes about 11% too heavy.", "The remaining notes are on the crystal's structure and ground state.", "The magnetic order is undecided, since the lowest states are too close to rank with confidence."], "on_the_method": {"known_error": "We have no test on magnets or on bands as narrow as its holes', whose masses depend strongly on the functional and the U, and whose real carriers often hop as small polarons."}}, "run_times": {"this_property": ["r²SCAN+U single point with band energies, 6 runs (18 atoms, 196 k-points, spin-polarised): from 6 s (bands at 1 k-point) to 49 s (bands at 320 k-points) on 16 vCPUs, summing to 2.5 min.", "BoltzTraP2, band interpolation and Boltzmann transport (18 atoms, 14 bands, 149 irreducible k-points): 6 s on 4 vCPUs (Intel Xeon).", "Together these used 40 vCPU-minutes."]}}